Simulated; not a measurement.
{"formula": "C10H6Cl4CuF2N2", "space_group": "P-1", "property": "effective masses", "method": {"name": "r²SCAN+rVV10 without spin–orbit coupling or phonons, as the bare bands' conductivity masses, averaged over each edge's carriers at 300 K", "program": "The DFT code and BoltzTraP2 26.3.1"}, "notes": ["A carrier's mass is the harmonic mean over directions.", "The distance to the next band is the least at one k-point, among the states within 0.1 eV of the edge.", "The moments are held in their order, which a real crystal may have lost at 300 K. Another order, even of nearly the same energy, can halve or double a heavy mass.", "Values are capped at 50 mₑ. A heavier mass is only rough, and the interpolation's noise can make it far too light.", "Coordinates of k are in the reciprocal axes of the conventional cell.", "The remaining notes are on the crystal's structure and ground state.", "r²SCAN binds monovalent Cu in halides too weakly against divalent Cu and the metal, by 0.3 to 0.5 eV for each Cu atom in our tests against measurement. So it makes the real CuCl, CuBr and CuI unstable, and halides with less Cu too stable.", "Without a U, the gap in r²SCAN+rVV10 of a compound with moments on an open d shell can be several times too narrow.", "r²SCAN+rVV10 can choose the wrong magnetic order, or give one to a crystal that really has none."], "caution": "Some of these results are doubtful; see the notes after them.", "values": {"electron_mass_mₑ": "over 50", "electron_masses_by_direction_mₑ": {"at 2° from a": "over 50", "at 23° from b": "over 50", "at 17° from [01−1]": "over 50"}, "electron_density_of_states_mass_mₑ": 20, "effective_density_of_conduction_states_at_300_K_per_cm3": 2.2e+21, "conduction_bottom_at": "zone-boundary point k = (0, 0.5, 0.5)", "distance_to_the_next_conduction_band_of_its_spin_eV": 1.31, "hole_mass_mₑ": 33, "hole_masses_by_direction_mₑ": {"at 10° from a": 15, "at 10° from the normal to the ac plane": 41, "normal to the ab plane": "over 50"}, "hole_density_of_states_mass_mₑ": 12, "effective_density_of_valence_states_at_300_K_per_cm3": 1e+21, "valence_top_at": "zone-boundary point k = (0.5, 0.5, 0.5)", "distance_to_the_next_valence_band_of_its_spin_eV": 0.07}, "structure": {"cell": {"a": 7.299, "b": 8.711, "c": 10.383, "alpha": 86.92, "beta": 84.3, "gamma": 82.22}, "sites": [["Cu", "2i", 0.1278, 0.3825, 0.1191], ["C", "2i", -0.0078, 0.3497, 0.7242], ["C", "2i", 0.089, 0.2588, 0.6288], ["C", "2i", 0.1356, 0.5581, 0.642], ["C", "2i", 0.2136, 0.318, 0.5367], ["C", "2i", 0.2365, 0.4723, 0.5433], ["C", "2i", 0.2524, 0.0918, 0.9902], ["C", "2i", 0.3331, 0.988, 0.8975], ["C", "2i", 0.3822, 0.2964, 0.8855], ["C", "2i", 0.4434, 0.0435, 0.7941], ["C", "2i", 0.4689, 0.1982, 0.7914], ["N", "2i", 0.018, 0.4985, 0.7315], ["N", "2i", 0.2708, 0.2421, 0.9833], ["H", "2i", 0.1052, 0.6955, 0.2029], ["H", "2i", 0.2869, 0.249, 0.4593], ["H", "2i", 0.3272, 0.5264, 0.4711], ["H", "2i", 0.3116, 0.8671, 0.9072], ["H", "2i", 0.4001, 0.4181, 0.8831], ["H", "2i", 0.4876, 0.0336, 0.2793], ["Cl", "2i", 0.127, 0.0262, 0.1263], ["Cl", "2i", 0.1474, 0.6336, 0.9697], ["Cl", "2i", 0.1536, 0.7524, 0.6454], ["Cl", "2i", 0.3876, 0.3637, 0.2234], ["F", "2i", 0.0599, 0.1103, 0.6263], ["F", "2i", 0.4191, 0.7455, 0.3047]], "relaxed_in": "r²SCAN+rVV10", "starting_structure": "a measured one from the Crystallography Open Database"}, "ground_state": {"method": "r²SCAN+rVV10", "program": "dft", "energy_above_hull_meV_per_atom": 272, "magnetic_order": "antiferromagnetic"}, "notes_on_the_results": {"notes": ["Electrons, whose edge lies at the zone-boundary point k = (0, 0.5, 0.5): 180 mₑ at 2° from a, 2600 at 23° from b and 8000 at 17° from [01−1], with a harmonic mean of 490. Their density-of-states mass, with all bands and valleys, is 19.9 mₑ. At the edge's own wavevector, the next band of its spin lies 1.37 eV higher. Among the states within 0.1 eV of the edge, that vertical distance falls to about 1.31 eV.", "Holes, whose edge lies at the zone-boundary point k = (0.5, 0.5, 0.5): 15.4 mₑ at 10° from a, 41.1 at 10° from the normal to the ac plane and 1000 normal to the ab plane, with a harmonic mean of 33.2. Their density-of-states mass, with all bands and valleys, is 11.7 mₑ. At the edge's own wavevector, the next band of its spin lies 0.16 eV lower. Among the states within 0.1 eV of the edge, that vertical distance falls to about 0.07 eV.", "The gap of these bands, 1.54 eV, is well under HSE06's, 3.40, but HSE06 can overstate the gaps of such compounds, so either may be the nearer."], "on_the_method": {"known_error": "We have no test on magnets or on crystals of molecules or on bands as narrow as its electrons' and holes', whose masses depend strongly on the functional, and whose real carriers often hop as small polarons."}}, "run_times": {"this_property": ["r²SCAN+rVV10 single point with band energies, 4 runs (50 atoms, 60 k-points, spin-polarised): from 76 s (bands at 54 k-points) to 5.9 min (bands at 320 k-points) on 16 vCPUs, summing to 16 min.", "BoltzTraP2, band interpolation and Boltzmann transport (50 atoms, 8 bands, 56 irreducible k-points): 2 s on 4 vCPUs (AMD EPYC).", "Together these used 4.2 vCPU-hours."]}}